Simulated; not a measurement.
{"formula": "CoAgZn6", "space_group": "P-6m2", "property": "magnetic ground state among collinear orders", "method": {"name": "r²SCAN", "program": "dft", "known_error": "On metals of V to Ni other than oxides and halides in our tests, it told rightly whether a magnet has a net moment or is an antiferromagnet in 82 of 96, made strong magnets' net moments 14% too large on average, and gave moments to 13 of 22 that have no magnetic order. Its competing phases and elements may have used any of our builds. Put on one zero, their energies agreed within 0.13 meV per atom in nine of ten, but about one magnetic run in fifty ended in another state."}, "notes": ["The moments are spins alone, and a site's is that within a sphere whose radius is about 0.4 of its atom's shortest bond.", "r²SCAN puts the magnetic metals Cr, Fe and Co too low in energy beside many of their compounds, so one that has been made can seem unstable, most of all where that element is among its competing phases.", "Plain r²SCAN's moments in the antiferromagnetic metals that we tested were about right where the measured ones are large, but 1 to 2 μB too high where those are about 2 μB or less. Plain r²SCAN also gives moments, small or large, to many metals that have no magnetic order."], "caution": "Some of these results are doubtful; see the notes after them.", "values": {"magnetic_order": "antiferromagnetic", "kind_of_order_is_decided_in_this_method": false, "net_moment_μB_per_formula_unit": 0.0, "site_moments_μB": {"Co": [1.54, -1.54]}, "list_of_orders": [{"order": "spins opposed in none of the Co–Co pairs at 4.32 Å and 1/3 at 5.41 Å", "energy_meV_per_magnetic_atom": -25}, {"order": "the ground state's order (spins opposed in all of the Co–Co pairs at 4.32 Å and none at 5.41 Å)", "energy_meV_per_magnetic_atom": -7.2}, {"order": "parallel spins", "energy_meV_per_magnetic_atom": 0}, {"order": "spins opposed in all of the Co–Co pairs at 4.32 Å and 2/3 at 5.41 Å", "energy_meV_per_magnetic_atom": 4.8}]}, "structure": {"cell": {"a": 5.46, "c": 4.28}, "sites": [["Co", "1a", 0, 0, 0], ["Ag", "1d", "1/3", "2/3", 0.5], ["Zn", "3j", 0.5044, 0.4956, 0], ["Zn", "3k", 0.8406, 0.1594, 0.5]], "relaxed_in": "r²SCAN", "starting_structure": "a calculated one from the Open Quantum Materials Database"}, "ground_state": {"method": "r²SCAN", "program": "dft", "energy_above_hull_meV_per_atom": 66}, "notes_on_the_results": {"notes": ["By their coarse meshes of k-points, the list's energies can be several meV off.", "The magnetic order is undecided, since the lowest states are too close to rank with confidence. One of them has a net moment of 1.6 μB per formula unit, and the values are for another. Spins are opposed in all of the Co–Co pairs at 4.28 Å and in none at 5.46 Å. The spins form alternating (001) layers, 4.3 Å apart.", "This is the lowest state found from six collinear starts. The list's distances and energies, per Co, are from rougher runs with fewer k-points, on the structure relaxed from parallel spins. With the two compared states relaxed and with the full k-points, this state lies 2.9 meV per Co below parallel spins. The order that is lowest in the list ends 4.1 meV per Co above this one. The list leaves out further states, from +22 up.", "The list's differences are far larger than the final runs', so its states probably have other fillings of the orbitals, and those differences aren't couplings of the spins."]}}